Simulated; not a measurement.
{"formula": "Y3AuS6", "space_group": "P-1", "property": "band gap", "method": {"name": "HSE06, without phonons or spin–orbit coupling, but for the values that name the coupling", "program": "dft", "known_error": "In our tests on 150 semiconductors to which it gave 1 to 4 eV, HSE06 missed the measured gap by 0.3 eV on average, and was up to about 1 eV too narrow in ionic ones."}, "notes": ["The change that spin–orbit coupling makes to the gap is from HSE06 made self-consistent with it.", "Coordinates of k are in the reciprocal axes of the conventional cell."], "structure": {"cell": {"a": 4.182, "b": 6.691, "c": 8.486, "alpha": 88.7, "beta": 77.9, "gamma": 84.34}, "sites": [["Y", "1a", 0, 0, 0], ["Y", "2i", 0.3682, 0.5468, 0.2701], ["Au", "1b", 0, 0, 0.5], ["S", "2i", 0.1565, 0.6773, 0.5981], ["S", "2i", 0.172, 0.1694, 0.7052], ["S", "2i", 0.4436, 0.2635, 0.0324]], "relaxed_in": "r²SCAN", "starting_structure": "a calculated one from the Open Quantum Materials Database"}, "values": {"band_gap_eV": 1.46, "gap_type": "indirect", "valence_top_at": "Γ", "conduction_bottom_at": "zone-boundary point k = (0, 0.5, 0)", "least_direct_gap_eV": 1.62, "least_direct_gap_at": "zone-boundary point k = (0, 0.5, 0)", "band_gap_with_spin_orbit_eV": 1.49, "least_direct_gap_with_spin_orbit_eV": 1.66}, "ground_state": {"method": "r²SCAN", "program": "dft", "energy_above_hull_meV_per_atom": 66, "band_gap_eV": 0.92, "band_gap_with_spin_orbit_eV": 0.94, "magnetic_order": "none"}, "run_times": {"this_property": ["HSE06 single point with band energies (10 atoms, 72 k-points, bands at 4 k-points): 22 s on 16 vCPUs (AMD EPYC).", "HSE06 single point (10 atoms, 16 k-points): 9 s on 16 vCPUs (AMD EPYC).", "HSE06+SOC single point (10 atoms, 16 k-points): 38 s on 16 vCPUs (AMD EPYC).", "Together these used 18 vCPU-minutes."]}}